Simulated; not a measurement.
{"formula": "NH4In(HPO3)2", "space_group": "P6_3mc", "property": "Raman spectrum", "method": {"name": "harmonic modes at Γ, from force constants by displacements in r²SCAN+rVV10, and Born charges and Raman tensors by perturbation theory in r²SCAN, with Placzek's formula for a powder's areas at 532 nm and 300 K, off resonance", "program": "The DFT code, with our own scripts for the modes, their symmetries and their areas", "known_error": "In our tests on 40 insulators, half of 110 measured Raman lines were met within 1.4%, and nine in ten within 7%; none of those crystals had an imaginary mode at Γ."}, "notes": ["Strongest means of largest area. Widths aren't calculated, and a narrow line may stand taller.", "A mode whose frequency is imaginary or zero has no Raman strength.", "Only a few kinds of bond are examined in naming a mode's motion, so it may also stretch others.", "Polar modes are given at their transverse frequencies, with only the Raman area that is scattered within about 15 cm⁻¹ of those. Their longitudinal and oblique waves scatter at other frequencies, and are left out of the lines, the total and the shares.", "A negative frequency is an imaginary one.", "Stability away from Γ wasn't calculated.", "The remaining notes are on the crystal's structure and ground state.", "The gap in r²SCAN+rVV10 is typically 20 to 30% too narrow, by our tests."], "caution": "Some of these results are doubtful; see the notes after them.", "values": {"lines_allowed_by_symmetry": 43, "strongest_line_cm-1": null, "strongest_line_percent_of_area": null, "strongest_line_efficiency_1e-9_per_cm_per_sr": null, "total_efficiency_1e-9_per_cm_per_sr": null, "lines": [{"frequency_cm-1": -86, "symmetry": "E1", "area_percent_of_strongest": null, "kinetic_energy_and_motion": "H 49%, O 42%"}, {"frequency_cm-1": -76, "symmetry": "E2", "area_percent_of_strongest": null, "kinetic_energy_and_motion": "H 41%, O 30%, In 16%"}, {"frequency_cm-1": 54, "symmetry": "E2", "area_percent_of_strongest": null, "kinetic_energy_and_motion": "O 52%, In 26%"}, {"frequency_cm-1": 95, "symmetry": "E2", "area_percent_of_strongest": null, "kinetic_energy_and_motion": "H 37%, O 32%"}, {"frequency_cm-1": 112, "symmetry": "E1", "area_percent_of_strongest": null, "kinetic_energy_and_motion": "O 44%, H 32%"}, {"frequency_cm-1": 155, "symmetry": "E1", "area_percent_of_strongest": null, "kinetic_energy_and_motion": "N 40%, H 22%, In 18%"}, {"frequency_cm-1": 158, "symmetry": "E2", "area_percent_of_strongest": null, "kinetic_energy_and_motion": "N 33%, H 24%, O 22%"}, {"frequency_cm-1": 191, "symmetry": "E2", "area_percent_of_strongest": null, "kinetic_energy_and_motion": "O 38%, H 19%, N 18%"}, {"frequency_cm-1": 196, "symmetry": "E1", "area_percent_of_strongest": null, "kinetic_energy_and_motion": "O 39%, H 19%"}, {"frequency_cm-1": 210, "symmetry": "A1", "area_percent_of_strongest": null, "kinetic_energy_and_motion": "N 61%, H 17%; shifts NH₄ groups"}, {"frequency_cm-1": 219, "symmetry": "A1", "area_percent_of_strongest": null, "kinetic_energy_and_motion": "P 42%, O 33%, In 16%; shifts HPO₃ groups"}, {"frequency_cm-1": 261, "symmetry": "E1", "area_percent_of_strongest": null, "kinetic_energy_and_motion": "O 69%"}, {"frequency_cm-1": 263, "symmetry": "E2", "area_percent_of_strongest": null, "kinetic_energy_and_motion": "O 68%"}, {"frequency_cm-1": 273, "symmetry": "A1", "area_percent_of_strongest": null, "kinetic_energy_and_motion": "In 40%, O 31%, P 19%"}, {"frequency_cm-1": 309, "symmetry": "E1", "area_percent_of_strongest": null, "kinetic_energy_and_motion": "O 83%; turns HPO₃ groups"}, {"frequency_cm-1": 310, "symmetry": "E2", "area_percent_of_strongest": null, "kinetic_energy_and_motion": "O 82%; turns HPO₃ groups"}, {"frequency_cm-1": 438, "symmetry": "E2", "area_percent_of_strongest": null, "kinetic_energy_and_motion": "O 72%, P 22%; bends HPO₃ groups"}, {"frequency_cm-1": 439, "symmetry": "E1", "area_percent_of_strongest": null, "kinetic_energy_and_motion": "O 72%, P 23%; bends HPO₃ groups"}, {"frequency_cm-1": 482, "symmetry": "E1", "area_percent_of_strongest": null, "kinetic_energy_and_motion": "O 79%, P 17%; bends HPO₃ groups"}, {"frequency_cm-1": 482, "symmetry": "E2", "area_percent_of_strongest": null, "kinetic_energy_and_motion": "O 79%, P 17%; bends HPO₃ groups"}, {"frequency_cm-1": 535, "symmetry": "A1", "area_percent_of_strongest": null, "kinetic_energy_and_motion": "P 50%, O 49%; bends HPO₃ groups"}, {"frequency_cm-1": 636, "symmetry": "A1", "area_percent_of_strongest": null, "kinetic_energy_and_motion": "O 63%, P 33%; bends HPO₃ groups"}, {"frequency_cm-1": 1004, "symmetry": "A1", "area_percent_of_strongest": null, "kinetic_energy_and_motion": "O 89%; stretches P–O symmetrically"}, {"frequency_cm-1": 1028, "symmetry": "E1", "area_percent_of_strongest": null, "kinetic_energy_and_motion": "H 72%, P 21%; bends HPO₃ groups"}, {"frequency_cm-1": 1029, "symmetry": "E2", "area_percent_of_strongest": null, "kinetic_energy_and_motion": "H 53%, P 31%, O 16%; bends HPO₃ groups"}, {"frequency_cm-1": 1031, "symmetry": "E2", "area_percent_of_strongest": null, "kinetic_energy_and_motion": "H 74%, O 22%; bends HPO₃ groups"}, {"frequency_cm-1": 1033, "symmetry": "E1", "area_percent_of_strongest": null, "kinetic_energy_and_motion": "H 55%, O 34%; bends HPO₃ groups"}, {"frequency_cm-1": 1044, "symmetry": "E2", "area_percent_of_strongest": null, "kinetic_energy_and_motion": "H 48%, O 26%, P 25%"}, {"frequency_cm-1": 1044, "symmetry": "E1", "area_percent_of_strongest": null, "kinetic_energy_and_motion": "H 48%, P 28%, O 24%"}, {"frequency_cm-1": 1073, "symmetry": "A1", "area_percent_of_strongest": null, "kinetic_energy_and_motion": "O 91%; stretches P–O symmetrically"}, {"frequency_cm-1": 1107, "symmetry": "E1", "area_percent_of_strongest": null, "kinetic_energy_and_motion": "O 60%, P 28%; stretches P–O antisymmetrically"}, {"frequency_cm-1": 1109, "symmetry": "E2", "area_percent_of_strongest": null, "kinetic_energy_and_motion": "O 60%, P 29%; stretches P–O antisymmetrically"}, {"frequency_cm-1": 1406, "symmetry": "E2", "area_percent_of_strongest": null, "kinetic_energy_and_motion": "H 84%; bends NH₄ groups"}, {"frequency_cm-1": 1407, "symmetry": "E1", "area_percent_of_strongest": null, "kinetic_energy_and_motion": "H 83%; bends NH₄ groups"}, {"frequency_cm-1": 1500, "symmetry": "A1", "area_percent_of_strongest": null, "kinetic_energy_and_motion": "H 87%; bends NH₄ groups"}, {"frequency_cm-1": 1684, "symmetry": "E2", "area_percent_of_strongest": null, "kinetic_energy_and_motion": "H 100%; bends NH₄ groups"}, {"frequency_cm-1": 1685, "symmetry": "E1", "area_percent_of_strongest": null, "kinetic_energy_and_motion": "H 100%; bends NH₄ groups"}, {"frequency_cm-1": 2489, "symmetry": "A1", "area_percent_of_strongest": null, "kinetic_energy_and_motion": "H 97%; stretches P–H"}, {"frequency_cm-1": 2506, "symmetry": "A1", "area_percent_of_strongest": null, "kinetic_energy_and_motion": "H 97%; stretches P–H"}, {"frequency_cm-1": 3346, "symmetry": "A1", "area_percent_of_strongest": null, "kinetic_energy_and_motion": "H 100%; stretches N–H symmetrically"}, {"frequency_cm-1": 3411, "symmetry": "E2", "area_percent_of_strongest": null, "kinetic_energy_and_motion": "H 92%; stretches N–H antisymmetrically"}, {"frequency_cm-1": 3411, "symmetry": "E1", "area_percent_of_strongest": null, "kinetic_energy_and_motion": "H 92%; stretches N–H antisymmetrically"}, {"frequency_cm-1": 3458, "symmetry": "A1", "area_percent_of_strongest": null, "kinetic_energy_and_motion": "H 92%; stretches N–H antisymmetrically"}], "optical_modes_by_where_symmetry_allows_them": {"Raman": "16E2", "Raman and infrared": "12A1 + 15E1", "neither Raman nor infrared": "3A2 + 13B1 + 3B2"}, "mean_electronic_permittivity": 2.57}, "structure": {"cell": {"a": 5.456, "c": 13.004}, "sites": [["N", "2b", "1/3", "2/3", 0], ["H", "2a", 0, 0, 0.2439], ["H", "2b", "1/3", "2/3", 0.4384], ["H", "2b", "1/3", "2/3", 0.9214], ["H", "6c", 0.4354, 0.5646, 0.0266], ["In", "2b", "1/3", "2/3", 0.7013], ["P", "2a", 0, 0, 0.1364], ["P", "2b", "1/3", "2/3", 0.3307], ["O", "6c", 0.1542, 0.8458, 0.5996], ["O", "6c", 0.4886, 0.5114, 0.2998]], "relaxed_in": "r²SCAN+rVV10", "starting_structure": "a measured one from the Crystallography Open Database"}, "ground_state": {"method": "r²SCAN+rVV10", "program": "dft", "energy_above_hull_meV_per_atom": 12, "magnetic_order": "none"}, "notes_on_the_results": {"notes": ["By the unsettled areas, the line of largest area above 50 cm⁻¹, at 2489 cm⁻¹ and of symmetry A1, has an efficiency of 80.8 × 10⁻⁹ per cm and steradian, and 24% of the area of all the transverse lines above 50 cm⁻¹. Together, they have 334 × 10⁻⁹ per cm and steradian.", "No strongest line or area counts as a value, since the structure is unstable as calculated.", "In the vibration at 2489 cm⁻¹, with the largest move of an atom taken as 0.1 Å, the first-order changes of length include +0.01 to +0.10 Å for P–H (1.40 Å long).", "For the three strongest lines by the unsettled areas, the sites with at least 15% of the kinetic energy are: H2 (95%) in the A1 line at 2489 cm⁻¹; H4 (88%) in the A1 line at 3346 cm⁻¹; P1 (35%), O1 (24%) and In (16%) in the A1 line at 219 cm⁻¹. An element's sites are numbered in the structure's order.", "An imaginary frequency means that in r²SCAN+rVV10 the crystal would distort along that vibration. Moving the atoms along the vibration at 339i cm⁻¹ would lower the space group to P6_3.", "An imaginary mode, A2 at 339i cm⁻¹, isn't Raman-active, and so isn't among the lines."]}, "run_times": {"this_property": ["r²SCAN+rVV10 finite-difference Γ-point phonons with their ground state (32 atoms, 50 k-points): 2.0 min on 16 vCPUs (AMD EPYC).", "r²SCAN DFPT permittivity and Born charges with their ground state (32 atoms, 50 k-points, further k-points of its own for the field's response): 19 s on 16 vCPUs (AMD EPYC).", "r²SCAN DFPT Raman tensors and χ⁽²⁾ with their ground state (32 atoms, 18 k-points, 32-point k-mesh for the density and further k-points of its own for the field's response): 73 s on 16 vCPUs (AMD EPYC).", "Together these used 56 vCPU-minutes."]}}